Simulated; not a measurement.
{"formula": "Sc3C", "space_group": "R-3m", "property": "relaxed structure and formation energy", "method": {"name": "r²SCAN", "program": "dft", "known_error": "On alloys and other crystals with few anions or none in our tests, it missed measured formation enthalpies by 0.05 eV per atom and volumes by 1.5% on average. Its competing phases and elements may have used one too. Put on one zero, their energies agreed within 0.13 meV per atom in nine of ten, but about one magnetic run in fifty ended in another state."}, "notes": ["A learned potential took the relaxation's first steps, and DFT finished it. No distortion of lower symmetry was looked for, except any that an order of spins or orbitals brings, so the crystal may be unstable against one.", "The hull is built from a list of measured and predicted phases of these elements, in the same method. Most of those were relaxed by a learned potential and then loosely by DFT, which in a few left the potential's cell as it was.", "In our tests the cohesive energies of 22 transition metals missed by 0.4 eV per atom on average, and a compound carries its elements' errors in proportion.", "The states at the Fermi level are averaged over about 0.1 eV.", "A label such as Sc1 counts that element's sites, in the structure's order.", "The formation energy is relative to hcp Sc (ferromagnetic in r²SCAN, unlike the real metal; the moments lower that metal by about 40 meV per Sc atom) and graphite.", "Our list of phases has no other structure of this formula, so none was compared.", "r²SCAN can give a metal moments that are too large, or that the real one lacks, and can choose the wrong order."], "structure": {"cell": {"a": 3.321, "c": 25.114}, "sites": [["Sc", "3a", 0, 0, 0], ["Sc", "6c", 0, 0, 0.2155], ["C", "3b", 0, 0, 0.5]], "relaxed_in": "r²SCAN", "before_relaxation": {"source": "a calculated one from the Alexandria database", "space_group": "R-3m", "cell": {"a": 3.317, "c": 24.923}, "sites": [["Sc", "3a", 0, 0, 0], ["Sc", "6c", 0, 0, 0.2161], ["C", "3b", 0, 0, 0.5]]}}, "values": {"formation_energy_eV_per_atom": -0.356, "energy_above_hull_meV_per_atom": 78, "cohesive_energy_eV_per_atom": 5.28, "band_gap_eV": 0.0, "states_at_fermi_level_per_eV_per_atom": 0.72, "unenhanced_sommerfeld_coefficient_mJ_per_K2_per_mol_of_atoms": 1.69, "density_g_per_cm3": 3.05, "volume_Å3_per_atom": 19.99, "magnetic_order": "antiferromagnetic", "kind_of_order_is_decided_in_this_method": true, "net_moment_μB_per_formula_unit": 0.0, "dimensions_of_bonding": 3, "is_polar": false, "nearest_neighbours_Å": {"Sc–C": 2.28, "Sc–Sc": 3.11}, "neighbours": {"Sc1": "12 Sc (6 at 3.32 and 6 at 3.53 Å) [cuboctahedron]", "Sc2": "3 C at 2.28 Å and 12 Sc (3 at 3.11, 6 at 3.32 and 3 at 3.53 Å)", "C": "6 Sc at 2.28 Å [CSc₆ octahedron, angles 86 to 94°]"}, "lowest_mixture_of_other_formulas": [{"formula": "Sc2C", "space_group": "R-3m", "share_of_atoms": 0.75, "formation_energy_eV_per_atom": -0.579, "structure_is_by_analogy": true}, {"formula": "Sc", "share_of_atoms": 0.25}], "energy_above_that_mixture_meV_per_atom": 78}, "notes_on_the_results": {"notes": ["Through its 3 C, Sc2 shares edges with 3 Sc, and corners with 9 Sc (Sc–C–Sc 94 to 180°)."]}, "run_times": {"relaxation_and_ground_state": ["The learned potential PET-MAD, first guess at the structure, which DFT may not use (4 atoms): 16 s on 4 vCPUs (Intel Xeon).", "r²SCAN single point, 6 runs: from 3 s (4 atoms, 512 k-points, light settings) to 18 s (8 atoms, 625 k-points, spin-polarised) on 4 vCPUs, summing to 61 s.", "r²SCAN single point (16 atoms, 128 k-points, spin-polarised, light settings): 39 s on 16 vCPUs (Intel Xeon).", "r²SCAN single point (16 atoms, 400 k-points, spin-polarised, light settings): 4 s on one H100 GPU.", "r²SCAN relaxation, 2 runs (spin-polarised, 5 steps): 15 s (8 atoms, 242 k-points) and 20 s (4 atoms, 578 k-points) on 4 vCPUs.", "r²SCAN relaxation (4 atoms, 3,200 k-points, spin-polarised, 5 steps): 38 s on 16 vCPUs (AMD EPYC).", "r²SCAN single point (8 atoms, 256 k-points, spin-polarised, light settings): 29 s on 4 vCPUs (AMD EPYC 9R45).", "r²SCAN single point (8 atoms, 256 k-points, spin-polarised, light settings): 16 s on 16 vCPUs (Intel Xeon).", "r²SCAN single point with band energies (8 atoms, 625 k-points, bands at 148 k-points, spin-polarised): 34 s on 4 vCPUs (Intel Xeon 6975P-C).", "Together these used 36 vCPU-minutes and 4 s of an H100."]}}